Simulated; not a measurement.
{"series": "Permittivity and gap: perovskite SrTiO₃ with 1 M for Sr and 1 Zr for Ti in 8 formula units, with its cations in a quasi-random order, stress-free", "what_changes": "M", "about": "These values are gathered from the members' own records, and the series may have further members that aren't given here. A pair of members is compared in the methods that have both. The methods disagree on it if two put it in opposite orders, each by more than any stated margin, and it's otherwise too close to tell if one is within that margin. Signs are counted likewise. A percentage is null where the mean size is within the margin. Agreement between methods doesn't show that they're right.", "quantities": [{"quantity": "1000 over the mean static permittivity", "methods_and_checks": ["DFT in VASP at 0 K, in small ordered cells, from structures that the learned potential PET-MAD proposed. Each functional has its own relaxations. A ferroelectric cell's permittivity is that of one frozen domain. So a dopant or strain that makes it more polar can lower it here, and yet raise it at room temperature, by bringing the Curie point nearer. No such permittivity has a check against measurements. Of the checks against measurements that bear on such cells, r²SCAN+rVV10 passed 2 and missed 3, as the members' records say. It missed the check of changes with doping and alloying. A doped cell is one arrangement in one shape of cell, either of which can decide the sign of a change. Undoped SrTiO₃ is slightly ferroelectric here in r²SCAN+rVV10 and PBEsol, but not in the LDA, so a change that undoes this can raise its permittivity. The real crystal isn't polar even when cold, because of its ions' quantum motion, which is left out here."], "members": [{"member": "Ba", "note": "By formal charges, its ions' shifts give a polarisation in µC/cm² of 16.7 in r²SCAN+rVV10, 18.7 in PBEsol and 14.9 in the LDA. Its own record lists a doubt.", "r²SCAN+rVV10": 11.1, "PBEsol": 12.0, "LDA": 9.6}, {"member": "Ca", "note": "By formal charges, its ions' shifts give a polarisation in µC/cm² of 16.1 in r²SCAN+rVV10, 18.5 in PBEsol and 13.4 in the LDA. Its own record lists a doubt.", "r²SCAN+rVV10": 9.2, "PBEsol": 10.1, "LDA": 5.8}], "agreement": {"margin": 0.3, "all methods": {"on_each_member's_sign": {"agree": 2, "disagree": 0}, "on_each_pair's_order": {"agree": 1, "disagree": 0}}, "PBEsol against r²SCAN+rVV10": {"on_each_member's_sign": {"agree": 2, "disagree": 0}, "on_each_pair's_order": {"agree": 1, "disagree": 0}, "mean_difference": 0.9, "mean_absolute_difference_as_percent_of_the_mean_size": 8.9, "mean_absolute_difference_in_changes_between_members_as_percent_of_their_mean_size": 0.0}, "LDA against r²SCAN+rVV10": {"on_each_member's_sign": {"agree": 2, "disagree": 0}, "on_each_pair's_order": {"agree": 1, "disagree": 0}, "mean_difference": -2.45, "mean_absolute_difference_as_percent_of_the_mean_size": 24.1, "mean_absolute_difference_in_changes_between_members_as_percent_of_their_mean_size": 100.0}}}, {"quantity": "the permittivity between fields of ±1 MV/cm along the most polarisable axis", "methods_and_checks": ["DFT in VASP at 0 K, in small ordered cells, from structures that the learned potential PET-MAD proposed. Each functional has its own relaxations. Of the checks against measurements that bear on such cells, r²SCAN+rVV10 passed none and missed 1, as the members' records say. A doped cell is one arrangement in one shape of cell, either of which can decide the sign of a change."], "members": [{"member": "Ba", "note": "The field switches it in every functional. Its own record lists a doubt.", "r²SCAN+rVV10": 229.0, "PBEsol": 240.0, "LDA": 210.0}, {"member": "Ca", "note": "The field switches it in every functional. Its own record lists a doubt.", "r²SCAN+rVV10": 196.0, "PBEsol": 206.0, "LDA": 183.0}], "agreement": {"margin": 6.3, "all methods": {"on_each_member's_sign": {"agree": 2, "disagree": 0}, "on_each_pair's_order": {"agree": 1, "disagree": 0}}, "PBEsol against r²SCAN+rVV10": {"on_each_member's_sign": {"agree": 2, "disagree": 0}, "on_each_pair's_order": {"agree": 1, "disagree": 0}, "mean_difference": 10.5, "mean_absolute_difference_as_percent_of_the_mean_size": 4.9, "mean_absolute_difference_in_changes_between_members_as_percent_of_their_mean_size": 3.0}, "LDA against r²SCAN+rVV10": {"on_each_member's_sign": {"agree": 2, "disagree": 0}, "on_each_pair's_order": {"agree": 1, "disagree": 0}, "mean_difference": -16.0, "mean_absolute_difference_as_percent_of_the_mean_size": 7.5, "mean_absolute_difference_in_changes_between_members_as_percent_of_their_mean_size": 18.2}}}, {"quantity": "the gap, in eV", "methods_and_checks": ["DFT in VASP at 0 K, in small ordered cells, from structures that the learned potential PET-MAD proposed. Each functional has its own relaxations, but for the hybrids and any G₀W₀, which are on the r²SCAN+rVV10 structures. Of the checks against measurements that bear on such cells, HSE06 passed 1 and missed none, as the members' records say. A doped cell is one arrangement in one shape of cell, either of which can decide the sign of a change."], "members": [{"member": "Ba", "note": "Its own record lists a doubt.", "r²SCAN+rVV10": 2.65, "PBEsol": 2.3, "LDA": 2.18, "HSE06": 3.78, "dielectric-dependent hybrid": 3.81}, {"member": "Ca", "note": "Its own record lists a doubt.", "r²SCAN+rVV10": 2.62, "PBEsol": 2.27, "LDA": 2.16, "HSE06": 3.76, "dielectric-dependent hybrid": 3.79}], "agreement": {"margin": 0.02, "all methods": {"on_each_member's_sign": {"agree": 2, "disagree": 0}, "on_each_pair's_order": {"agree": 0, "disagree": 0, "too_close_to_tell": 1}}, "PBEsol against r²SCAN+rVV10": {"on_each_member's_sign": {"agree": 2, "disagree": 0}, "on_each_pair's_order": {"agree": 1, "disagree": 0}, "mean_difference": -0.35, "mean_absolute_difference_as_percent_of_the_mean_size": 13.3, "mean_absolute_difference_in_changes_between_members_as_percent_of_their_mean_size": 0.0}, "LDA against r²SCAN+rVV10": {"on_each_member's_sign": {"agree": 2, "disagree": 0}, "on_each_pair's_order": {"agree": 0, "disagree": 0, "too_close_to_tell": 1}, "mean_difference": -0.465, "mean_absolute_difference_as_percent_of_the_mean_size": 17.6, "mean_absolute_difference_in_changes_between_members_as_percent_of_their_mean_size": 33.3}, "HSE06 against r²SCAN+rVV10": {"on_each_member's_sign": {"agree": 2, "disagree": 0}, "on_each_pair's_order": {"agree": 0, "disagree": 0, "too_close_to_tell": 1}, "mean_difference": 1.13, "mean_absolute_difference_as_percent_of_the_mean_size": 43.1, "mean_absolute_difference_in_changes_between_members_as_percent_of_their_mean_size": 33.3}, "dielectric-dependent hybrid against r²SCAN+rVV10": {"on_each_member's_sign": {"agree": 2, "disagree": 0}, "on_each_pair's_order": {"agree": 0, "disagree": 0, "too_close_to_tell": 1}, "mean_difference": 1.17, "mean_absolute_difference_as_percent_of_the_mean_size": 44.2, "mean_absolute_difference_in_changes_between_members_as_percent_of_their_mean_size": 33.3}}}]}